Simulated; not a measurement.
{"formula": "Mg2RhSi", "space_group": "P6_3/mmc", "property": "orbital make-up of the electronic states", "method": {"name": "r²SCAN, with Löwdin's projections of the states", "program": "our DFT code", "known_error": "In our tests on 61 crystals, our DFT code and VASP agreed within 0.05 eV on a centre and 1 point on a share nine times in ten, but another choice of orbitals often changes a share by 10 to 60% of itself, and typically moves a centre by 0.1 eV, or by 0.3 for an early metal's d and 0.7 for a metal's p."}, "notes": ["Our DFT code projects the states on free atoms' orbitals, made orthogonal by Löwdin's method, and our own script averages over energy, so counts and shares are approximate.", "A shell's centre is the mean energy of the middle 80% of its filled states, over all its element's atoms, and its marks are the means around their 10% and 90% points. Its count includes its share of the bonds, so a formally empty shell has one too.", "Energies are from the Fermi level, and states are counted down to −12 eV, or −17 for Si 3p. A shell may have gaps between its marks, so its centre is a mean and needn't be a level. Weight in a distant band can pull a mark far out, and the centre too.", "Densities of states are of both spins, and are converged to about 5%, except beside narrow peaks and in dips. Those at the Fermi level are averaged over about 0.1 eV, so beside a steep edge they take in its tail.", "The rest of the states lies in shells that aren't named, such as most elements' outer s, or in no orbital, as between the atoms. Most metals' empty p shells aren't projected on, so their neighbours' counts and shares take in part of that weight."], "values": {"filled_shells": {"Rh 4d": {"electrons_per_atom": 8.7, "centre_eV": -2.94, "lower_mark_eV": -4.8, "upper_mark_eV": -1.3}, "Si 3p": {"electrons_per_atom": 3.5, "centre_eV": -3.34, "lower_mark_eV": -5.5, "upper_mark_eV": -0.6}}, "states_at_the_fermi_level_per_eV_per_atom": 0.19, "mean_states_per_eV_per_atom_in_ranges_from_the_fermi_level": {"−1.5 to 0 eV": 0.47, "−0.3 to 0 eV": 0.27, "0 to 0.3 eV": 0.16, "0 to 1.5 eV": 0.2}, "shares_at_the_fermi_level_percent": {"Si 3p": 42, "Rh 4d": 31, "the rest": 28}, "states_at_the_fermi_level_per_eV_per_atom_of_its_element": {"Rh 4d": 0.23, "Si 3p": 0.31}}, "structure": {"cell": {"a": 4.166, "c": 8.872}, "sites": [["Mg", "4f", "1/3", "2/3", 0.5858], ["Rh", "2c", "1/3", "2/3", 0.25], ["Si", "2b", 0, 0, 0.25]], "relaxed_in": "r²SCAN", "starting_structure": "a calculated one from the Open Quantum Materials Database"}, "ground_state": {"method": "r²SCAN", "program": "our DFT code", "energy_above_hull_meV_per_atom": 0, "magnetic_order": "none"}, "notes_on_the_results": {"notes": ["Within 1.5 eV of the Fermi level the density of states, per eV and atom and averaged over about 0.1 eV, is highest (0.56) at −0.60 eV. Within 1.5 eV of the Fermi level it is lowest (0.15) at +0.30 eV."]}, "run_times": {"this_property": ["Our DFT code, r²SCAN single point with density of states (8 atoms, 400 k-points, 2,592-point k-mesh for the density of states): 25 s on 4 vCPUs (AMD EPYC)."]}}